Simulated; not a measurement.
{"series": "Ions by the loss of OMe from MCl2(OMe)2, in the gas", "what_changes": "the central atom, M", "about": "These values are gathered from the members' own records, and the series may have further members that aren't given here. A pair of members is compared in the methods that have both. The methods disagree on it if two put it in opposite orders, each by more than any stated margin, and it's otherwise too close to tell if one is within that margin. Signs are counted likewise. A percentage is null where the mean size is within the margin. Agreement between methods doesn't show that they're right.", "quantities": [{"quantity": "the threshold at 0 K of dissociative attachment, with the electron on what is lost, in eV", "methods_and_checks": ["A threshold is the least energy that an electron has to bring for the parts at rest, with no barrier or resonance calculated, and a negative one means that the step gives out energy. Single points in PySCF, in a triple-zeta basis with diffuse functions (quadruple zeta for CCSD(T)), on ωB97X-D3(BJ) structures, with a shared spin–orbit shift and, unless the value is vertical, zero-point energy. A member may never have been made. Each ion has the lowest form that any start reached. Other isomers weren't searched for, and may lie lower. Thresholds of attachment aren't checked against measurements."], "members": [{"member": "e⁻ + TiCl2(OMe)2 → TiCl2(OMe) + OCH3⁻", "note": "ωB97M-V is 0.38 eV from CCSD(T) for this value, so the main value is unsure.", "ωB97M-V": 2.32, "PBE0-D3(BJ)": 2.45, "r²SCAN-D4": 2.72, "B2GP-PLYP-D3(BJ)": 2.69, "CCSD(T)": 2.7}, {"member": "e⁻ + ZrCl2(OMe)2 → ZrCl2(OMe) + OCH3⁻", "ωB97M-V": 3.42, "PBE0-D3(BJ)": 3.38, "r²SCAN-D4": 3.35, "B2GP-PLYP-D3(BJ)": 3.53, "CCSD(T)": 3.5}, {"member": "e⁻ + HfCl2(OMe)2 → HfCl2(OMe) + OCH3⁻", "ωB97M-V": 3.77, "PBE0-D3(BJ)": 3.68, "r²SCAN-D4": 3.66, "B2GP-PLYP-D3(BJ)": 3.85, "CCSD(T)": 3.8}], "agreement": {"margin": 0.05, "all methods": {"on_each_member's_sign": {"agree": 3, "disagree": 0}, "on_each_pair's_order": {"agree": 3, "disagree": 0}}, "PBE0-D3(BJ) against ωB97M-V": {"on_each_member's_sign": {"agree": 3, "disagree": 0}, "on_each_pair's_order": {"agree": 3, "disagree": 0}, "mean_difference": 0.0, "mean_absolute_difference_as_percent_of_the_mean_size": 2.7, "mean_absolute_difference_in_changes_between_members_as_percent_of_their_mean_size": 15.2}, "r²SCAN-D4 against ωB97M-V": {"on_each_member's_sign": {"agree": 3, "disagree": 0}, "on_each_pair's_order": {"agree": 3, "disagree": 0}, "mean_difference": 0.0733, "mean_absolute_difference_as_percent_of_the_mean_size": 6.1, "mean_absolute_difference_in_changes_between_members_as_percent_of_their_mean_size": 35.2}, "B2GP-PLYP-D3(BJ) against ωB97M-V": {"on_each_member's_sign": {"agree": 3, "disagree": 0}, "on_each_pair's_order": {"agree": 3, "disagree": 0}, "mean_difference": 0.187, "mean_absolute_difference_as_percent_of_the_mean_size": 5.9, "mean_absolute_difference_in_changes_between_members_as_percent_of_their_mean_size": 20.0}, "CCSD(T) against ωB97M-V": {"on_each_member's_sign": {"agree": 3, "disagree": 0}, "on_each_pair's_order": {"agree": 3, "disagree": 0}, "mean_difference": 0.163, "mean_absolute_difference_as_percent_of_the_mean_size": 5.2, "mean_absolute_difference_in_changes_between_members_as_percent_of_their_mean_size": 24.1}}}, {"quantity": "the threshold at 0 K of dissociative ionisation, in eV", "methods_and_checks": ["A threshold is the least energy that an electron has to bring for the parts at rest, with no barrier or resonance calculated, and a negative one means that the step gives out energy. Single points in PySCF, in a triple-zeta basis with diffuse functions (quadruple zeta for CCSD(T)), on ωB97X-D3(BJ) structures, with a shared spin–orbit shift and, unless the value is vertical, zero-point energy. A member may never have been made. Each ion has the lowest form that any start reached. Other isomers weren't searched for, and may lie lower. The check that follows covers only the members that are marked as within it. On 16 measured thresholds of dissociative ionisation (of halomethanes, three hydrides and three carbonyls), ωB97M-V is off by a mean of 0.25 eV (2.1%), which passes the limit of 3% that was set beforehand, as do its trends."], "members": [{"member": "e⁻ + ZrCl2(OMe)2 → ZrCl2(OMe)⁺ + OCH3 + 2 e⁻", "ωB97M-V": 12.04, "PBE0-D3(BJ)": 11.86, "r²SCAN-D4": 11.82, "B2GP-PLYP-D3(BJ)": 12.13, "CCSD(T)": 12.21}, {"member": "e⁻ + HfCl2(OMe)2 → HfCl2(OMe)⁺ + OCH3 + 2 e⁻", "ωB97M-V": 12.35, "PBE0-D3(BJ)": 12.17, "r²SCAN-D4": 12.18, "B2GP-PLYP-D3(BJ)": 12.43, "CCSD(T)": 12.48}], "agreement": {"margin": 0.05, "all methods": {"on_each_member's_sign": {"agree": 2, "disagree": 0}, "on_each_pair's_order": {"agree": 1, "disagree": 0}}, "PBE0-D3(BJ) against ωB97M-V": {"on_each_member's_sign": {"agree": 2, "disagree": 0}, "on_each_pair's_order": {"agree": 1, "disagree": 0}, "mean_difference": -0.18, "mean_absolute_difference_as_percent_of_the_mean_size": 1.5, "mean_absolute_difference_in_changes_between_members_as_percent_of_their_mean_size": 0.0}, "r²SCAN-D4 against ωB97M-V": {"on_each_member's_sign": {"agree": 2, "disagree": 0}, "on_each_pair's_order": {"agree": 1, "disagree": 0}, "mean_difference": -0.195, "mean_absolute_difference_as_percent_of_the_mean_size": 1.6, "mean_absolute_difference_in_changes_between_members_as_percent_of_their_mean_size": 16.1}, "B2GP-PLYP-D3(BJ) against ωB97M-V": {"on_each_member's_sign": {"agree": 2, "disagree": 0}, "on_each_pair's_order": {"agree": 1, "disagree": 0}, "mean_difference": 0.085, "mean_absolute_difference_as_percent_of_the_mean_size": 0.7, "mean_absolute_difference_in_changes_between_members_as_percent_of_their_mean_size": 3.2}, "CCSD(T) against ωB97M-V": {"on_each_member's_sign": {"agree": 2, "disagree": 0}, "on_each_pair's_order": {"agree": 1, "disagree": 0}, "mean_difference": 0.15, "mean_absolute_difference_as_percent_of_the_mean_size": 1.2, "mean_absolute_difference_in_changes_between_members_as_percent_of_their_mean_size": 12.9}}}, {"quantity": "the threshold at 0 K of dissociative attachment, with the electron on what remains, in eV", "methods_and_checks": ["A threshold is the least energy that an electron has to bring for the parts at rest, with no barrier or resonance calculated, and a negative one means that the step gives out energy. Single points in PySCF, in a triple-zeta basis with diffuse functions (quadruple zeta for CCSD(T)), on ωB97X-D3(BJ) structures, with a shared spin–orbit shift and, unless the value is vertical, zero-point energy. A member may never have been made. Each ion has the lowest form that any start reached. Other isomers weren't searched for, and may lie lower. Thresholds of attachment aren't checked against measurements."], "members": [{"member": "e⁻ + ZrCl2(OMe)2 → ZrCl2(OMe)⁻ + OCH3", "ωB97M-V": 3.93, "PBE0-D3(BJ)": 3.96, "r²SCAN-D4": 3.95, "B2GP-PLYP-D3(BJ)": 4.12, "CCSD(T)": 4.02}, {"member": "e⁻ + HfCl2(OMe)2 → HfCl2(OMe)⁻ + OCH3", "ωB97M-V": 4.28, "PBE0-D3(BJ)": 4.22, "r²SCAN-D4": 4.3, "B2GP-PLYP-D3(BJ)": 4.4, "CCSD(T)": 4.27}], "agreement": {"margin": 0.05, "all methods": {"on_each_member's_sign": {"agree": 2, "disagree": 0}, "on_each_pair's_order": {"agree": 1, "disagree": 0}}, "PBE0-D3(BJ) against ωB97M-V": {"on_each_member's_sign": {"agree": 2, "disagree": 0}, "on_each_pair's_order": {"agree": 1, "disagree": 0}, "mean_difference": -0.015, "mean_absolute_difference_as_percent_of_the_mean_size": 1.1, "mean_absolute_difference_in_changes_between_members_as_percent_of_their_mean_size": 25.7}, "r²SCAN-D4 against ωB97M-V": {"on_each_member's_sign": {"agree": 2, "disagree": 0}, "on_each_pair's_order": {"agree": 1, "disagree": 0}, "mean_difference": 0.02, "mean_absolute_difference_as_percent_of_the_mean_size": 0.5, "mean_absolute_difference_in_changes_between_members_as_percent_of_their_mean_size": 0.0}, "B2GP-PLYP-D3(BJ) against ωB97M-V": {"on_each_member's_sign": {"agree": 2, "disagree": 0}, "on_each_pair's_order": {"agree": 1, "disagree": 0}, "mean_difference": 0.155, "mean_absolute_difference_as_percent_of_the_mean_size": 3.8, "mean_absolute_difference_in_changes_between_members_as_percent_of_their_mean_size": 20.0}, "CCSD(T) against ωB97M-V": {"on_each_member's_sign": {"agree": 2, "disagree": 0}, "on_each_pair's_order": {"agree": 1, "disagree": 0}, "mean_difference": 0.04, "mean_absolute_difference_as_percent_of_the_mean_size": 1.2, "mean_absolute_difference_in_changes_between_members_as_percent_of_their_mean_size": 28.6}}}]}